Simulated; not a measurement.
{"formula": "KSbF4", "space_group": "Pmmn", "property": "orbital make-up of the electronic states", "method": {"name": "r²SCAN, with Löwdin's projections of the states", "program": "our DFT code", "known_error": "In our tests on 61 crystals, our DFT code and VASP agreed within 0.05 eV on a centre and 1 point on a share nine times in ten, but another choice of orbitals often changes a share by 10 to 60% of itself, and typically moves a centre by 0.1 eV, or by 0.3 for an early metal's d and 0.7 for a metal's p."}, "notes": ["Our DFT code projects the states on free atoms' orbitals, made orthogonal by Löwdin's method, and our own script averages over energy, so counts and shares are approximate.", "A shell's centre is the mean energy of the middle 80% of its filled states, over all its element's atoms, and its marks are the means around their 10% and 90% points. Its count includes its share of the bonds, so a formally empty shell has one too.", "What a shell has below the lowest energy that is counted, as in the 2s bands of N, O and F, is left out, so its count can be short.", "Energies are from the valence-band top, and states are counted down to −12 eV, or −17 for K 3p and Sb 5s. A shell may have gaps between its marks, so its centre is a mean and needn't be a level. Weight in a distant band can pull a mark far out, and the centre too.", "The shares of the highest filled and the lowest empty state are means over any states that are degenerate with them. Those within 0.3 eV can differ, since a flatter band nearby can outweigh that state.", "The rest of the states lies in shells that aren't named, such as most elements' outer s, or in no orbital, as between the atoms. Most metals' empty p shells aren't projected on, so their neighbours' counts and shares take in part of that weight.", "These states are calculated without spin–orbit coupling, which would split Sb 5p.", "The remaining notes are on the crystal's structure and ground state.", "The gap of a halide in r²SCAN is typically 25 to 35% too narrow, by our tests."], "structure": {"origin_choice": 2, "cell": {"a": 11.538, "b": 16.164, "c": 4.542}, "sites": [["K", "4c", 0, 0, 0], ["K", "4e", 0.25, 0.1332, 0.3908], ["Sb", "4e", 0.25, 0.5958, 0.5718], ["Sb", "4f", 0.4998, 0.25, 0.9452], ["F", "4e", 0.25, 0.5398, 0.9524], ["F", "4f", 0.0787, 0.25, 0.3297], ["F", "8g", 0.0959, 0.651, 0.8104], ["F", "8g", 0.117, 0.1587, 0.8793], ["F", "8g", 0.1319, 0.5082, 0.482]], "relaxed_in": "r²SCAN", "starting_structure": "a measured one from the Crystallography Open Database"}, "values": {"filled_shells": {"K 3p": {"electrons_per_atom": 6.0, "centre_eV": -11.15, "lower_mark_eV": -11.2, "upper_mark_eV": -11.1}, "Sb 5s": {"electrons_per_atom": 1.6, "centre_eV": -5.34, "lower_mark_eV": -8.7, "upper_mark_eV": -0.3}, "Sb 5p": {"electrons_per_atom": 1.2, "centre_eV": -3.85, "lower_mark_eV": -5.5, "upper_mark_eV": -0.5}, "F 2p": {"electrons_per_atom": 5.7, "centre_eV": -3.46, "lower_mark_eV": -5.5, "upper_mark_eV": -2.3}}, "shares_within_0.3_eV_of_the_valence_band_top_percent": {"F 2p": 47, "Sb 5s": 33, "Sb 5p": 17, "the rest": 2}, "shares_within_0.3_eV_of_the_conduction_band_bottom_percent": {"Sb 5p": 69, "F 2p": 13, "Sb 5s": 2, "the rest": 16}, "shares_of_the_highest_filled_state_percent": {"F 2p": 47, "Sb 5s": 37, "Sb 5p": 14, "the rest": 2}, "shares_of_the_lowest_empty_state_percent": {"Sb 5p": 72, "F 2p": 14, "the rest": 14}}, "ground_state": {"method": "r²SCAN", "program": "our DFT code", "energy_above_hull_meV_per_atom": 0, "magnetic_order": "none"}, "notes_on_the_results": {"notes": ["The highest energy at which K 3p holds most of the states is −11.08 eV, and the next band begins 2.10 eV above that."]}, "run_times": {"this_property": ["Our DFT code, r²SCAN single point with density of states (48 atoms, 54 k-points, 240-point k-mesh for the density of states): 4.7 min on 16 vCPUs (AMD EPYC)."]}}